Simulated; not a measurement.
{"material": "amorphous SiO₂/largely crystalline HfO₂ with an oxide layer of Yb", "family": "dipole layers between amorphous silica and largely crystalline hafnia", "design": {"dopant": "Yb", "codopant": null, "share": 50}, "added_cations_1e14_per_cm2": {"Yb": 7.26}, "method": "Learned potentials made this structure. NEP89 quenched the two films, and PET-MAD relaxed them, and then, with every mass set to 25 u, melted the middle of the stack at 5000 K, held it at 3200 K for 4.5 ps, cooled it to 1400 K in 9 ps and then to 100 K, and relaxed it. r²SCAN in VASP at 420 eV (PAW, Γ point, dipole correction) then relaxed it for up to 12 steps, towards 0.12 eV/Å. Atoms tagged 0 stayed where the potentials put them, and those tagged 2 moved as one body. A threshold shift is the vacuum step of a blank, which is the same stack with a layer of HfO₂, less this stack's. The learned potential is poor for open 4f shells, so it melted Lu in place of Yb, and only the DFT relaxation tells the two apart. There Yb is trivalent, with its 4f electrons held in the core, so their levels are left out of the gap. Our DFT code has no PAW file of Eu, Gd or Yb with 4f in the core, so VASP calculated these cells. The undoped ones are our DFT code's.", "check_against_measurements": "This method missed its check: for six elements, differences between mean shifts were 0.32 V off, where 0.25 was allowed and predicting no change gives 0.44. That supports a large change's direction, and not its size. The other quantities are unchecked. No measured shift was compared for Yb.", "limits": "There is no silicon channel, gate metal or fixed charge, and the layer was put at the interface by hand. The potentials have no explicit long-range electrostatics. PET-MAD's energies favour large dipoles more than r²SCAN's do, so it probably exaggerates differences between layers. The slab's free faces can set its gap. The melt's height is fixed by an assumed volume for each oxide, which the added thickness mostly repeats.", "note": "This is one small glass. Its step scatters from glass to glass by 0.6 to 1.2 V, depending on the layer, so only the mean of many is a prediction. A state's shares are of its weight inside VASP's PAW spheres, and another division would give other shares.", "zero_of_the_shifts": "The blank only adds HfO₂ to HfO₂, which should shift nothing, yet its vacuum step lies 0.26 ± 0.05 V from that of the stack with no layer, for an unknown cause. So the zero of these shifts is unsure by about that much, and those from the blank were mostly more negative than the measured ones.", "threshold_shift_of_all_cells_V": {"mean": -0.272, "standard_error": 0.088, "cells": 127, "mean_from_the_stack_with_no_layer": -0.004}, "r2SCAN": {"vacuum_step_hafnia_less_silica_eV": -1.2, "slab_gap_eV": 3.916, "highest_filled_state_shares": {"O": 0.94, "Si": 0.0, "Hf": 0.06, "Yb": 0.0}, "lowest_empty_state_shares": {"O": 0.12, "Si": 0.0, "Hf": 0.86, "Yb": 0.03}, "threshold_shift_V": 0.184, "largest_force_left_eV_per_angstrom": 0.115, "dopants": {"Yb": {"effective_coordination_number": 5.35, "oxygen_bond_angstrom": 2.228, "share_of_its_oxygens_on_Si": 0.35, "share_of_its_oxygens_on_Hf": 0.71}}, "Si_O_Si_bridges": 41, "oxygens_on_one_Si": 14, "O_O_bonds": 0}, "structure_from_the_learned_potentials": {"cell_angstrom": [10.5, 10.5, 29.0], "elements": "O Si O O O Si Si Si Si O O Si O O O O Si O O O O O O Si O Si O O O O O Si O O O O Si O O Si O O Si O Si Si O O O Si Si Si Si O Si Si O Si O O O Si Si O O O O O O O O O O Hf O O O Hf Hf Hf O O O Hf O O O O Hf Hf Hf Hf O Hf Hf O O O O O Hf Hf O O O Hf Hf Hf O O O O O O O Hf O O O O O O O Hf O O Hf Hf Hf O O Hf O O O O Hf O O O O O O Hf O O Yb O Yb Yb Yb O O Yb Yb O O Yb O O O O O Yb", "tags": "10011101111111000001100011010111011110101011100001010001110100000111000122221112212121111111212211222121222122221112111221121212211122112211221211111111111111111111", "positions_angstrom": [[3.026, 8.769, 11.824], [4.524, 10.298, 5.869], [1.972, 4.996, 6.415], [3.171, 10.495, 9.865], [1.527, 4.497, 10.354], [7.317, 3.025, 14.813], [3.104, 3.962, 6.985], [1.669, 6.478, 14.098], [5.924, 8.557, 11.166], [1.134, 0.084, 11.904], [1.555, 6.74, 12.503], [8.912, 1.707, 10.633], [3.59, 0.716, 12.492], [8.915, 3.506, 14.694], [4.598, 0.019, 7.507], [3.506, 0.895, 5.206], [0.924, 6.164, 6.88], [7.426, 4.479, 6.262], [9.435, 8.549, 8.579], [4.232, 4.427, 11.045], [9.693, 9.022, 13.044], [1.912, 10.171, 6.81], [0.801, 6.593, 8.449], [9.848, 1.529, 6.213], [0.076, 0.765, 14.155], [8.114, 6.628, 11.172], [3.828, 8.836, 5.645], [7.207, 1.382, 15.082], [4.62, 3.964, 6.318], [1.872, 2.687, 12.109], [3.022, 6.568, 10.279], [10.386, 7.508, 9.408], [3.237, 8.404, 8.163], [9.028, 1.009, 12.105], [5.7, 0.603, 17.507], [0.942, 8.233, 10.392], [2.711, 10.341, 11.435], [7.57, 10.186, 7.462], [2.145, 7.793, 14.905], [2.565, 8.672, 6.689], [5.869, 9.734, 12.295], [9.697, 3.078, 6.62], [10.311, 4.198, 14.155], [5.304, 7.276, 11.985], [2.15, 7.52, 11.229], [2.15, 1.126, 6.089], [9.974, 0.565, 7.526], [9.91, 5.659, 6.496], [6.497, 2.114, 6.849], [3.078, 4.94, 10.04], [7.138, 0.727, 6.279], [10.192, 0.026, 12.77], [8.919, 4.444, 6.968], [8.658, 4.427, 8.586], [4.135, 9.626, 8.792], [7.364, 4.126, 9.51], [5.309, 9.029, 9.726], [0.76, 3.479, 11.343], [6.092, 4.233, 8.464], [10.246, 2.584, 10.403], [2.488, 2.455, 6.985], [8.942, 10.105, 8.344], [6.124, 3.7, 6.921], [1.508, 7.546, 6.206], [8.492, 1.073, 5.434], [7.183, 5.289, 10.686], [8.718, 0.381, 9.728], [9.475, 6.542, 10.333], [3.309, 4.565, 8.45], [6.03, 0.002, 5.333], [0.724, 1.404, 5.356], [7.623, 2.716, 10.324], [3.584, 2.686, 21.976], [5.334, 3.803, 22.258], [0.087, 5.213, 21.776], [5.327, 5.174, 23.726], [1.454, 1.128, 19.594], [8.943, 7.637, 17.606], [6.132, 5.875, 16.226], [7.087, 1.22, 23.367], [7.084, 10.464, 21.785], [9.126, 1.048, 19.598], [1.833, 10.424, 23.739], [3.704, 3.463, 19.425], [7.081, 7.937, 21.968], [9.929, 8.302, 15.879], [2.932, 6.605, 19.163], [3.274, 9.7, 17.788], [8.817, 7.7, 14.296], [0.06, 9.957, 19.527], [1.148, 6.001, 18.975], [3.895, 1.068, 16.565], [3.572, 5.214, 21.776], [10.433, 2.577, 19.54], [8.837, 3.802, 22.26], [8.83, 5.177, 23.727], [10.48, 10.35, 17.554], [6.415, 6.382, 18.385], [8.839, 10.424, 23.737], [5.334, 10.425, 23.74], [5.331, 9.055, 22.267], [7.389, 5.192, 19.708], [3.581, 10.462, 21.784], [1.834, 9.146, 20.205], [0.086, 2.687, 21.978], [3.577, 6.465, 23.361], [1.834, 3.804, 22.264], [6.567, 9.907, 16.165], [0.086, 10.465, 21.779], [0.08, 7.939, 21.971], [5.338, 2.367, 23.787], [1.826, 7.617, 23.791], [8.764, 3.766, 20.14], [5.561, 6.166, 14.346], [8.167, 6.434, 12.767], [3.585, 1.218, 23.367], [5.508, 4.157, 19.992], [9.071, 6.089, 18.924], [4.823, 10.372, 15.009], [1.837, 2.367, 23.794], [5.332, 7.615, 23.789], [4.272, 5.427, 16.909], [5.154, 9.24, 19.947], [7.079, 6.468, 23.356], [10.347, 2.928, 17.694], [7.077, 5.213, 21.772], [3.316, 10.455, 19.696], [8.832, 9.055, 22.264], [0.086, 1.216, 23.368], [3.337, 2.85, 17.55], [0.43, 7.856, 18.313], [2.848, 4.323, 16.099], [7.088, 2.688, 21.973], [8.827, 7.617, 23.788], [4.301, 1.663, 19.662], [3.8, 2.457, 15.029], [1.83, 9.055, 22.264], [3.58, 7.938, 21.977], [5.422, 8.113, 16.376], [7.689, 9.234, 17.708], [1.831, 5.175, 23.738], [8.835, 2.368, 23.794], [8.819, 9.02, 20.093], [0.08, 6.469, 23.361], [1.48, 5.224, 17.251], [1.999, 0.62, 15.925], [4.59, 7.675, 18.413], [6.442, 3.198, 13.412], [1.403, 9.015, 16.543], [2.112, 1.675, 13.836], [5.035, 8.224, 14.007], [7.418, 8.027, 10.752], [0.112, 5.834, 14.464], [5.536, 1.089, 13.36], [10.459, 1.507, 16.209], [2.73, 5.293, 14.353], [10.3, 4.127, 12.53], [5.623, 5.115, 12.43], [0.96, 3.314, 14.96], [6.699, 3.96, 15.979], [7.176, 8.81, 14.498], [1.727, 3.958, 19.99], [8.056, 6.645, 16.057], [7.224, 10.419, 19.526]]}, "structure_after_r2SCAN": {"cell_angstrom": [10.5, 10.5, 29.0], "elements": "O Si O O O Si Si Si Si O O Si O O O O Si O O O O O O Si O Si O O O O O Si O O O O Si O O Si O O Si O Si Si O O O Si Si Si Si O Si Si O Si O O O Si Si O O O O O O O O O O Hf O O O Hf Hf Hf O O O Hf O O O O Hf Hf Hf Hf O Hf Hf O O O O O Hf Hf O O O Hf Hf Hf O O O O O O O Hf O O O O O O O Hf O O Hf Hf Hf O O Hf O O O O Hf O O O O O O Hf O O Yb O Yb Yb Yb O O Yb Yb O O Yb O O O O O Yb", "tags": "10011101111111000001100011010111011110101011100001010001110100000111000122221112212121111111212211222121222122221112111221121212211122112211221211111111111111111111", "positions_angstrom": [[3.025, 8.774, 11.784], [4.524, 10.298, 5.869], [1.972, 4.996, 6.415], [3.159, 10.501, 9.814], [1.497, 4.541, 10.29], [7.331, 3.044, 14.698], [3.104, 3.962, 6.985], [1.652, 6.482, 13.954], [5.961, 8.608, 11.114], [1.105, 0.076, 11.788], [1.474, 6.761, 12.377], [8.892, 1.73, 10.587], [3.56, 0.723, 12.4], [8.945, 3.477, 14.601], [4.598, 0.019, 7.507], [3.506, 0.895, 5.206], [0.924, 6.164, 6.88], [7.426, 4.479, 6.262], [9.435, 8.549, 8.579], [4.203, 4.414, 11.029], [9.646, 9.012, 12.863], [1.912, 10.171, 6.81], [0.801, 6.593, 8.449], [9.848, 1.529, 6.213], [0.102, 0.688, 14.059], [8.115, 6.639, 11.121], [3.828, 8.836, 5.645], [7.194, 1.403, 14.952], [4.62, 3.964, 6.318], [1.816, 2.661, 11.977], [3.045, 6.578, 10.24], [10.39, 7.517, 9.392], [3.237, 8.404, 8.163], [9.039, 1.068, 12.067], [5.72, 0.604, 17.323], [0.968, 8.283, 10.313], [2.684, 10.338, 11.366], [7.57, 10.186, 7.462], [2.191, 7.807, 14.724], [2.565, 8.672, 6.689], [5.851, 9.822, 12.184], [9.697, 3.078, 6.62], [10.313, 4.209, 14.032], [5.328, 7.325, 11.913], [2.15, 7.54, 11.15], [2.15, 1.126, 6.089], [9.974, 0.565, 7.526], [9.91, 5.659, 6.496], [6.497, 2.114, 6.849], [3.063, 4.947, 10.021], [7.138, 0.727, 6.279], [10.174, 0.013, 12.657], [8.919, 4.444, 6.968], [8.658, 4.427, 8.586], [4.135, 9.626, 8.792], [7.359, 4.131, 9.494], [5.337, 9.031, 9.669], [0.72, 3.492, 11.228], [6.092, 4.233, 8.464], [10.208, 2.609, 10.281], [2.488, 2.455, 6.985], [8.942, 10.105, 8.344], [6.124, 3.7, 6.921], [1.508, 7.546, 6.206], [8.492, 1.073, 5.434], [7.17, 5.326, 10.621], [8.697, 0.384, 9.719], [9.499, 6.548, 10.328], [3.309, 4.565, 8.45], [6.03, 0.002, 5.333], [0.724, 1.404, 5.356], [7.588, 2.724, 10.31], [3.557, 2.688, 21.655], [5.307, 3.805, 21.937], [0.061, 5.215, 21.455], [5.301, 5.176, 23.406], [1.418, 1.125, 19.303], [8.937, 7.665, 17.399], [6.12, 5.907, 16.061], [7.06, 1.222, 23.046], [7.058, 10.465, 21.464], [9.086, 1.057, 19.323], [1.806, 10.425, 23.418], [3.672, 3.481, 19.16], [7.055, 7.939, 21.647], [9.931, 8.292, 15.678], [2.854, 6.612, 18.914], [3.28, 9.666, 17.534], [8.766, 7.723, 14.149], [0.022, 9.966, 19.257], [1.082, 5.998, 18.72], [3.908, 1.098, 16.393], [3.546, 5.216, 21.455], [10.411, 2.561, 19.301], [8.811, 3.803, 21.94], [8.804, 5.178, 23.407], [10.434, 10.366, 17.3], [6.376, 6.408, 18.175], [8.813, 10.426, 23.416], [5.308, 10.426, 23.42], [5.305, 9.056, 21.947], [7.364, 5.166, 19.415], [3.554, 10.464, 21.463], [1.797, 9.158, 19.909], [0.06, 2.688, 21.657], [3.551, 6.467, 23.04], [1.808, 3.806, 21.943], [6.555, 9.918, 15.947], [0.059, 10.466, 21.459], [0.054, 7.94, 21.65], [5.311, 2.368, 23.466], [1.8, 7.619, 23.47], [8.742, 3.764, 19.854], [5.488, 6.184, 14.225], [8.134, 6.396, 12.709], [3.559, 1.219, 23.046], [5.495, 4.114, 19.701], [9.053, 6.086, 18.665], [4.807, 10.375, 14.862], [1.81, 2.368, 23.473], [5.306, 7.616, 23.468], [4.252, 5.466, 16.738], [5.121, 9.242, 19.682], [7.053, 6.469, 23.036], [10.31, 3.004, 17.484], [7.05, 5.214, 21.451], [3.286, 10.439, 19.418], [8.806, 9.056, 21.943], [0.06, 1.217, 23.047], [3.312, 2.904, 17.288], [0.41, 7.874, 18.075], [2.847, 4.371, 15.905], [7.062, 2.69, 21.652], [8.801, 7.618, 23.467], [4.22, 1.656, 19.304], [3.879, 2.41, 14.799], [1.804, 9.056, 21.943], [3.553, 7.939, 21.656], [5.394, 8.106, 16.165], [7.67, 9.242, 17.446], [1.804, 5.176, 23.417], [8.809, 2.369, 23.473], [8.788, 9.019, 19.786], [0.054, 6.47, 23.04], [1.467, 5.262, 16.988], [2.012, 0.693, 15.798], [4.525, 7.679, 18.154], [6.47, 3.253, 13.301], [1.38, 9.064, 16.313], [2.104, 1.671, 13.706], [4.922, 8.241, 13.898], [7.452, 8.059, 10.716], [0.118, 5.832, 14.354], [5.469, 1.179, 13.253], [10.436, 1.573, 16.028], [2.739, 5.307, 14.149], [10.262, 4.138, 12.413], [5.621, 5.16, 12.355], [0.986, 3.319, 14.795], [6.728, 3.994, 15.868], [7.148, 8.83, 14.315], [1.693, 3.958, 19.704], [8.023, 6.671, 15.872], [7.169, 10.437, 19.213]]}, "run_times": ["melt and quench of 2 cells with the learned potential PET-MAD, 64 runs (164 atoms): 2,050 to 5,884 s each on 4 vCPUs (AMD EPYC, Intel Xeon).", "r²SCAN relaxation in VASP, 128 runs (164 atoms): 921 to 14,231 s each on 16 vCPUs (AMD EPYC, Intel Xeon).", "HSE06 single point in VASP, 4 runs (164 atoms): 1,206 to 1,840 s each on 16 vCPUs (AMD EPYC)."]}